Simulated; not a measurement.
{"formula": "Cs4PtP2", "space_group": "R-3m", "property": "refractive index and optical absorption", "method": {"name": "r²SCAN+rVV10 by independent particles, moved to HSE06's gap, without excitons, local fields, phonons or spin–orbit coupling", "program": "dft", "known_error": "We have no test on magnets, and in our tests on 54 other crystals with direct gaps over 1.2 eV, it missed the refractive index measured below the gap by 3% on average."}, "notes": ["In a magnet one shift for all transitions is crude, and those within an ion's own shell, which colour many such crystals, are missing. Its magnetic order, with its orbitals, has less symmetry than the given structure, and so adds to any difference between polarisations. Domains, or warmth, would average that part out. If p, d or f levels of Pt form a band edge, spin–orbit coupling mixes them, which can brighten a weak or forbidden transition, though not one that parity forbids, and can shrink the spread between polarisations.", "Spin–orbit coupling, which is left out, may change the gap and this spectrum.", "The onsets share the error of HSE06's gap. In our one test on a magnet of a 4d or 5d metal HSE06's gap was about 2 eV wider than the measured one, and in 44 magnetic insulators of 3d metals it missed by 0.7 eV on average.", "The remaining notes are on the crystal's structure and ground state.", "A non-collinear magnetic order, of which none was calculated, may be lower.", "Without a U, the gap in r²SCAN+rVV10 of a compound with moments on an open d shell can be several times too narrow.", "The magnetic orders were compared without spin–orbit coupling, which is strong on Pt, and can change which is lowest.", "r²SCAN+rVV10 can choose the wrong magnetic order, or give one to a crystal that really has none."], "caution": "Some of these results are doubtful; see the notes after them.", "values": {"refractive_index_at_long_wavelengths": 2.51, "electronic_permittivity": 6.48, "refractive_index_at_589_nm": 2.96, "refractive_index_at_589_nm_by_polarisation": {"across c": 2.32, "along c": 4.24}, "birefringence_at_long_wavelengths": 0.964, "birefringence_at_589_nm": 1.96, "abbe_number": null, "onset_of_direct_absorption_at_1_per_μm_eV": 1.17, "onset_above_band_gap_eV": 0.18, "onset_of_direct_absorption_at_10_per_μm_eV": 1.37, "direct_absorption_at_589_nm_per_μm": 46, "efficiency_of_an_ideal_solar_cell_0.5_μm_thick_by_direct_absorption_percent": 22.8}, "structure": {"cell": {"a": 6.036, "c": 27.31}, "sites": [["Cs", "6c", 0, 0, 0.2124], ["Cs", "6c", 0, 0, 0.3714], ["Pt", "3a", 0, 0, 0], ["P", "6c", 0, 0, 0.0822]], "relaxed_in": "r²SCAN+rVV10", "starting_structure": "a calculated one, made by putting other elements into a structure from the Materials Project or the Crystallography Open Database and relaxing it with the learned potential PET-OMat"}, "ground_state": {"method": "r²SCAN+rVV10", "program": "dft", "energy_above_hull_meV_per_atom": 21, "magnetic_order": "antiferromagnetic"}, "notes_on_the_results": {"notes": ["Every transition is moved up by 0.52 eV, which makes the least direct gap 1.10 eV, as in HSE06. The band gap in HSE06 is 0.99 eV, and without phonons nothing is absorbed between the two.", "The transition across r²SCAN+rVV10's least direct gap is weak: its Kane energy 2|p|²/m is 0.01 eV, as a mean over polarisations (0.02 across c and 0.00 along c). No transition at that point up to 3.0 eV higher has a mean Kane energy of 1 eV.", "Some polarisation reaches 1 per μm at 1.16 eV, and at 1.25 eV all of them do, a spread of 0.09 eV. By axis, it is first reached at 1.16 eV across c and 1.23 eV along c.", "Up to 8 eV, the mean ε₂, smoothed by 0.1 eV, has peaks of 3.4 at 1.4 eV, 13 at 2.1 eV, 3.6 at 3.3 eV and 5.5 at 5.2 eV.", "Light of 589 nm lies above the direct gap, so the index there is the real part of a complex one, which we haven't tested and which can change fast with the wavelength. The mean index doesn't rise from 656 nm to 486, where it is 3.72 and 1.76, so it has no Abbe number.", "The mean indices, the absorption, its onsets and the efficiency are from n and k averaged over the three principal polarisations, whose permittivities are the eigenvalues of the complex tensor. The electronic permittivity is the mean of those eigenvalues in the static limit, and so needn't be the mean index squared. At 589 nm the three polarisations have indices of 2.28, 2.36 and 4.24, and coefficients 4πk/λ of 3.2, 4.0 and 130 per μm. The calculated state has less symmetry than the space group, so the principal polarisations aren't those that the space group singles out, and this spectrum is that of one domain. A figure across c is from ε averaged over that plane. The onsets that are given for single polarisations are for linear ones, which needn't be these. Where the polarisations differ much, a real film or powder can be far from their mean, depending on its grains' size and orientation. Strong transitions at lower photon energies push at least one polarisation's ε₁ near or below zero there. Local fields and those transitions' lifetimes would move and weaken that resonance, so the values at this wavelength are only rough.", "Sunlight (AM1.5G) offers 48.6 mA/cm² above the band gap of 0.99 eV, of which a film 500 nm thick on a mirror, with no reflection at its front, absorbs 35.7 by direct transitions. With only the radiative loss of a perfect absorber with that gap, a film's efficiency would be 22.8%.", "The order of its spins splits polarisations that the given structure makes alike, so the spread of the onsets is unsure, and the birefringence may owe something to that order.", "HSE06 can hold up moments and open a false gap in a compound of a 4d or 5d metal that is really a metal, as many ruthenates and molybdates are.", "The remaining notes are on the crystal's structure and ground state.", "In its magnetic order, a distortion strains the crystal by up to 0.2%, which is averaged out in the structure that is given."]}, "run_times": {"this_property": ["HSE06 single point with band energies (14 atoms, 18 k-points, bands at 7 k-points, spin-polarised): 38 s on 32 vCPUs (Intel Xeon).", "HSE06 single point (14 atoms, 18 k-points, spin-polarised): 22 s on 32 vCPUs (Intel Xeon).", "r²SCAN+rVV10 single point with independent-particle optics (14 atoms, 100 k-points, 170 bands, k·p interpolation between the k-points, spin-polarised): 59 s on 16 vCPUs (AMD EPYC).", "r²SCAN+rVV10 single point with independent-particle optics (14 atoms, 100 k-points, 1 k-point for the optics, 36 empty bands, spin-polarised): 42 s on 16 vCPUs (Intel Xeon).", "Together these used 59 vCPU-minutes."]}}